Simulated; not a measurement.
{"title": "H₂O(g) → OH* + H*, at two neighbouring top atoms (bare C and bare C) on otherwise H-covered 4H-SiC(000-1)", "sort": "dissociative adsorption", "process": "epitaxy on 4H-SiC from the vapour, or its doping, pretreatment or contamination", "equation": "H₂O(g) → OH* + H*", "surface": "H-covered 4H-SiC(000-1): the face that ends in C. Each dangling bond bears H, except at the reacting site. The site is two neighbouring top atoms (C and C), which are bare. What it costs to uncover a site isn't counted. In the equation, * marks a group on the surface.", "molecules": ["water"], "series": [{"series": "dissociative adsorption, as the reaction changes (crystal: 4H-SiC; face: (000-1); cover of the other sites: H; at two neighbouring top atoms (bare C and bare C))", "what_changes": "the reaction", "here": "H₂O(g) → OH* + H*"}, {"series": "dissociative adsorption, as the face changes (reaction: H₂O(g) → OH* + H*; crystal: 4H-SiC; cover of the other sites: H)", "what_changes": "the face", "here": "(000-1), at two neighbouring top atoms (bare C and bare C)"}], "method": {"slab": "The slab has 8 atomic layers, and was built at the bulk's r²SCAN+rVV10 lattice constants. Its lowest two layers are held, as is the underside's ending of H. The top's reconstruction and cover were chosen, and weren't tested against others. For this record DFT relaxed all but the 36 held atoms of the slab's 118 (Si₄₈C₄₈H₂₂), in a periodic cell of 10.65 by 10.65 Å at 120° (0.98 nm²) that is 25 Å high.", "dft": "Plane-wave PAW DFT in our DFT code, with a cutoff of 540 eV (around which the plane waves fade out), a 2×2 mesh of k-points shifted from Γ by 0.5 and 0.5 of a step, Gaussian smearing of 0.02 eV and a dipole correction. Each gas is one molecule in a box, at the same cutoff. Structures were converged on r²SCAN+rVV10's own forces, to 0.03 eV/Å unless a doubt says otherwise, by our optimiser, in which a learned potential only chooses the next point. Each energy is then a single point with a search for lower electronic states, magnetic ones included. The values in HSE06-D3(BJ), rev-vdW-DF2 and RPBE are such single points on r²SCAN+rVV10's structures, and not those methods' own minima or saddles. RPBE has no dispersion term, so can put a state that dispersion binds, as it does a large adsorbed molecule, far too high.", "search": "Paths were searched with the potential PET-MAD (PET-MAD-S 1.6, learned from r²SCAN without spin), with D3(BJ) added. From 2 choices of reacting atoms it relaxed 286 poses with the bonds half made, tried to climb from 4 of them to saddles, and drove the bonds from 30 other starts, and found 33 paths, repeats included. 2 of the lowest paths were then tried in DFT. The record gives one that runs downhill from the gas if there is one, and otherwise the lowest, preferring those without side reactions. Each saddle has a negative curvature in DFT, and was followed down on both sides. A lower path, or another reaction altogether, may exist. Any barrier between the gas and the path's start wasn't searched for in DFT.", "zero_point_terms": "They are harmonic, from the vibrations of 10 atoms at and around the reacting bonds, with all the others held. Each is for r²SCAN+rVV10's own states, and needn't suit a method whose value is between others.", "warnings": "The optimiser's points go through the program's interface for dynamics, which can warn of a trajectory's energy whenever the search jumps to an unrelated structure. A real change of electronic state at a given structure shows against its single point, and is then listed as a doubt."}, "known_errors": ["This sort of step missed our check against measurements. Against 3 measured activation energies of hydrides' and HCl's sticking on Si(001) and Ge(001), with zero-point terms added and the lowest of our mechanisms for each, r²SCAN+rVV10 was off by 0.33 eV on average (98% of their mean size), and too low in each. On the same structures the error was 0.26 eV (77%) in HSE06-D3(BJ), 0.21 eV (62%) in rev-vdW-DF2, 0.19 eV (57%) in RPBE. An apparent activation energy of sticking is only a rough measure of the saddle's energy from the gas.", "In 94 random steps of this kind, a second search with two to four times the tries found a path more than 0.1 eV lower, or one with no barrier, in 6, where barriers averaged 1.0 eV. Six slower ones hadn't ended, and neither search can find a mechanism that wasn't among its routes.", "On our structures, mostly of non-metals, VASP's single points repeated 133 of r²SCAN+rVV10's barriers to 0.008 eV on average (1% of their mean size), and 159 reaction energies to 0.012 eV (1%). A finer k-mesh moved such values by under 0.01 eV on average (under 1%), and by 0.17 eV at most.", "Energies are electronic ones, extrapolated to no smearing, with no zero-point, thermal or entropy terms and no spin–orbit coupling. They hold for this slab and coverage, and the slab's size wasn't varied for this case."], "doubts": ["Some of these results are doubtful; see the notes after them."], "reacting_bonds": {"site_and_mechanism": "OH goes to a surface C atom and H to the other", "bonds_to_form": ["O119–C1", "H120–C6"], "bonds_to_break": ["O119–H120"]}, "outcome": "One saddle was found on the path.", "values": [{"quantity": "barrier", "definition": "The energy of the saddle less that of intermediate 1.", "eV": {"r²SCAN+rVV10": 0.79, "HSE06-D3(BJ)": 0.83, "rev-vdW-DF2": 0.69, "RPBE": 0.74}, "agreement": "The slab's 3 methods with dispersion span 0.14 eV, or 18% of r²SCAN+rVV10's value.", "zero_point_term_to_add_eV": {"r²SCAN+rVV10": -0.08}}, {"quantity": "saddle's energy from the gas", "definition": "The energy of the saddle less that of the reactants apart. It's negative where the saddle lies below the gas's level.", "eV": {"r²SCAN+rVV10": 0.47, "HSE06-D3(BJ)": 0.52, "rev-vdW-DF2": 0.36, "RPBE": 0.65}, "agreement": "The slab's 3 methods with dispersion agree on the sign, and span 0.16 eV, or 34% of r²SCAN+rVV10's value. RPBE, without dispersion, has the same sign as r²SCAN+rVV10.", "zero_point_term_to_add_eV": {"r²SCAN+rVV10": -0.04}}, {"quantity": "reverse barrier", "definition": "The energy of the saddle less that of the path's end.", "eV": {"r²SCAN+rVV10": 3.17, "HSE06-D3(BJ)": 3.36, "rev-vdW-DF2": 3.24, "RPBE": 3.0}, "agreement": "The slab's 3 methods with dispersion span 0.19 eV, or 6% of r²SCAN+rVV10's value.", "zero_point_term_to_add_eV": {"r²SCAN+rVV10": -0.16}}, {"quantity": "adsorption energy", "definition": "The energy of intermediate 1 less that of the reactants apart. It's negative where the gas binds, before it reacts. Only places near the reacting sites were searched.", "eV": {"r²SCAN+rVV10": -0.32, "HSE06-D3(BJ)": -0.31, "rev-vdW-DF2": -0.32, "RPBE": -0.09}, "agreement": "The slab's 3 methods with dispersion agree on the sign, and span 0.01 eV, or 3% of r²SCAN+rVV10's value. RPBE, without dispersion, has the same sign as r²SCAN+rVV10.", "zero_point_term_to_add_eV": {"r²SCAN+rVV10": 0.04}}, {"quantity": "reaction energy", "definition": "The energy of the path's end less that of the reactants apart. It's negative where the step releases energy. The product is the minimum in which this path ends, and may not be the lowest.", "eV": {"r²SCAN+rVV10": -2.7, "HSE06-D3(BJ)": -2.84, "rev-vdW-DF2": -2.88, "RPBE": -2.36}, "agreement": "The slab's 3 methods with dispersion agree on the sign, and span 0.18 eV, or 7% of r²SCAN+rVV10's value. RPBE, without dispersion, has the same sign as r²SCAN+rVV10.", "zero_point_term_to_add_eV": {"r²SCAN+rVV10": 0.12}}], "rate_constants": {"about": "log₁₀ of rates in s⁻¹ over one saddle at one site, by harmonic transition-state theory. Each takes its method's energies, and r²SCAN+rVV10's quantum vibrations of the atoms that the zero-point terms cover, with those under 50 cm⁻¹ raised to that. The spread is that of the methods with dispersion. It isn't the whole error, since tunnelling, other paths, anharmonic motion and the other atoms' entropy are left out. None is given where a barrier is too low for the theory, or from a molecule that the method binds by under 3kT. They haven't been checked against measurements, and aren't rates of growth or etching.", "tables": [{"of": "From the gas over the saddle. It's for a free site and an ideal gas at 1 Torr, and holds while adsorbed molecules mostly desorb again. None is given where they would mostly fill the site.", "rates": [{"celsius": 1100, "log10_per_second": {"r²SCAN+rVV10": 1.9, "HSE06-D3(BJ)": 1.7, "rev-vdW-DF2": 2.3, "RPBE": 1.3}, "spread_in_decades": 0.6}, {"celsius": 1350, "log10_per_second": {"r²SCAN+rVV10": 2.3, "HSE06-D3(BJ)": 2.1, "rev-vdW-DF2": 2.6, "RPBE": 1.7}, "spread_in_decades": 0.5}, {"celsius": 1600, "log10_per_second": {"r²SCAN+rVV10": 2.6, "HSE06-D3(BJ)": 2.4, "rev-vdW-DF2": 2.8, "RPBE": 2.1}, "spread_in_decades": 0.4}]}, {"of": "Backwards from the path's end over the saddle.", "rates": [{"celsius": 1100, "log10_per_second": {"r²SCAN+rVV10": 3.2, "HSE06-D3(BJ)": 2.5, "rev-vdW-DF2": 3.0, "RPBE": 3.8}, "spread_in_decades": 0.7}, {"celsius": 1350, "log10_per_second": {"r²SCAN+rVV10": 5.0, "HSE06-D3(BJ)": 4.4, "rev-vdW-DF2": 4.8, "RPBE": 5.5}, "spread_in_decades": 0.6}, {"celsius": 1600, "log10_per_second": {"r²SCAN+rVV10": 6.3, "HSE06-D3(BJ)": 5.8, "rev-vdW-DF2": 6.1, "RPBE": 6.7}, "spread_in_decades": 0.5}]}]}, "notes": ["Where two minima follow each other on the path, the saddle between them wasn't located. They can differ in conformation or in bonding.", "RPBE's values are less sure, since the program warned of the saddle (changed order)."], "states": {"about": "All of these are r²SCAN+rVV10's, unless a key names another method. An atom's number is its place in the cell, and a bonded neighbour is any atom within about 1.3 times the sum of the covalent radii, which at a saddle can be a mere contact. Energies count from the surface before the step, with any arriving gas far away. An imaginary wavenumber is from DFT's curvature along a direction that the optimiser's model gave, so its size is a lower limit. Stiff vibrations are the harmonic ones above 1300 cm⁻¹, of the atoms around the reacting bonds alone. Atoms' moments are Hirshfeld's. A slab's gap and edges are those of the whole thin slab at its k-points, surface states and underside included, so they aren't the material's own. Those points omit Γ, so they can overstate even the slab's gap, and serve only to compare states. Where a molecule has no bound empty level, its LUMO is a state of its box. The dipole is the whole cell's, and is positive where its positive end is on top.", "in_order": [{"state": "the surface before the step", "is": "a minimum", "bonded_neighbours_Å": {"C1": "Si16 1.84, Si23 1.84, Si13 1.84", "C6": "Si16 1.84, Si20 1.84, Si17 1.84"}, "bader_charges_e": {"C1": -2.32, "C6": -2.32}, "moments_muB": {"cell": 2.0, "C1": 0.59, "C6": 0.59, "Si16": 0.11}, "gap_eV": {"r²SCAN+rVV10": 1.25, "HSE06-D3(BJ)": 1.89}, "band_edges_from_the_vacuum_eV": {"r²SCAN+rVV10": {"highest_filled": -4.38, "lowest_empty": -3.13}, "HSE06-D3(BJ)": {"highest_filled": -4.74, "lowest_empty": -2.85}}, "dipole_e_Å": 1.0}, {"state": "the arriving gas", "is": "a molecule of H₂O", "lengths_Å": {"O119–H120": 0.96}, "stiff_vibrations_per_cm": [1642, 3812, 3915], "bonded_neighbours_Å": {"O119": "H120 0.96, H121 0.96", "H120": "O119 0.96"}, "bader_charges_e": {"O119": -1.14, "H120": 0.57}, "homo_lumo_gap_eV": {"r²SCAN+rVV10": 7.22, "HSE06-D3(BJ)": 7.97}}, {"state": "the path's start", "is": "a minimum", "energy_eV": -0.31, "lengths_Å": {"O119–C1": 4.54, "H120–C6": 2.07, "O119–H120": 0.97}}, {"state": "intermediate 1", "is": "a minimum", "energy_eV": -0.32, "lengths_Å": {"O119–C1": 4.79, "H120–C6": 2.03, "O119–H120": 0.98}, "stiff_vibrations_per_cm": [1628, 3500, 3854], "bonded_neighbours_Å": {"C1": "Si16 1.84, Si13 1.84, Si23 1.84", "C6": "Si16 1.84, Si20 1.85, Si17 1.85", "O119": "H121 0.96, H120 0.98", "H120": "O119 0.98"}, "bader_charges_e": {"C1": -2.32, "C6": -2.33, "O119": -1.17, "H120": 0.57, "sum over the atoms from the gas": -0.04}, "moments_muB": {"cell": 2.0, "C1": 0.59, "C6": 0.53}, "gap_eV": {"r²SCAN+rVV10": 1.0, "HSE06-D3(BJ)": 1.61}, "dipole_e_Å": 0.86}, {"state": "the saddle", "is": "a saddle", "energy_eV": 0.47, "lengths_Å": {"O119–C1": 3.29, "H120–C6": 1.12, "O119–H120": 1.82}, "angles_deg": {"H120–O119–C1": 75, "O119–H120–C6": 142}, "imaginary_wavenumber_per_cm": 55, "stiff_vibrations_per_cm": [2696, 3642], "bonded_neighbours_Å": {"C1": "Si13 1.84, Si23 1.84, Si16 1.84", "C6": "H120 1.12, Si16 1.86, Si17 1.87, Si20 1.87", "O119": "H121 0.97", "H120": "C6 1.12"}, "bader_charges_e": {"C1": -2.31, "C6": -2.23, "O119": -0.74, "H120": 0.11, "sum over the atoms from the gas": -0.08}, "moments_muB": {"cell": 0.0, "O119": 0.73, "C1": -0.55}, "gap_eV": {"r²SCAN+rVV10": 0.07, "HSE06-D3(BJ)": 0.71}, "dipole_e_Å": 0.69}, {"state": "the path's end", "is": "a minimum", "energy_eV": -2.7, "lengths_Å": {"O119–C1": 1.48, "H120–C6": 1.1, "O119–H120": 3.04}, "stiff_vibrations_per_cm": [3004, 3747], "bonded_neighbours_Å": {"C1": "O119 1.48, Si13 1.89, Si16 1.89, Si23 1.89", "C6": "H120 1.10, Si16 1.87, Si20 1.87, Si17 1.87", "O119": "H121 0.96, C1 1.48", "H120": "C6 1.10"}, "bader_charges_e": {"C1": -1.68, "C6": -2.2, "O119": -1.07, "H120": 0.02, "sum over the atoms from the gas": -0.51}, "gap_eV": {"r²SCAN+rVV10": 3.2, "HSE06-D3(BJ)": 3.77}, "dipole_e_Å": 0.98}]}, "structures": {"about": "Positions in Å of the reacting groups and the atoms that hold them, with the vacuum along +z. The slab is periodic in its plane, so two bonded atoms may be printed a cell apart. The minima and saddles are r²SCAN+rVV10's.", "the path's start": "C1 3.55 0.00 15.49; C6 3.55 3.08 15.49; Si13 1.76 0.00 15.05; Si16 4.46 1.53 15.05; Si17 1.76 3.07 15.05; Si20 4.45 4.63 15.05; Si23 4.45 -1.55 15.05; O119 4.44 3.39 18.37; H120 4.08 3.22 17.48; H121 3.93 2.82 18.94", "the saddle": "C1 3.55 0.01 15.48; C6 3.55 3.08 15.62; Si13 1.76 0.00 15.05; Si16 4.45 1.56 15.04; Si17 1.77 3.08 15.05; Si20 4.44 4.62 15.05; Si23 4.45 -1.55 15.05; O119 3.47 1.93 18.16; H120 3.55 3.07 16.74; H121 3.40 1.06 17.71", "the path's end": "C1 3.55 0.00 15.65; C6 3.55 3.08 15.65; Si13 1.77 0.01 15.03; Si16 4.44 1.54 15.04; Si17 1.78 3.07 15.05; Si20 4.44 4.61 15.05; Si23 4.45 -1.54 15.03; O119 3.56 0.04 17.12; H120 3.55 3.06 16.75; H121 3.11 -0.76 17.43"}, "notes_on_the_results": {"doubts": ["Another proposed path, which might be lower, came to nothing in DFT. The path has a hump, at which no saddle was found.", "The total spin changes between intermediate 1 and the saddle. The crossing between the spin states wasn't calculated, and may lie higher or slow the step."]}, "run_times": ["relaxations with the learned potential PET-MAD and D3(BJ) (118 atoms): 44 s on 8 vCPUs (AMD EPYC).", "r²SCAN+rVV10 relaxation in our DFT code, with the learned potential PET-MAD choosing the steps, 9 runs (118 to 121 atoms): 58 to 814 s each on 16 vCPUs (AMD EPYC, Intel Xeon).", "r²SCAN+rVV10 single point in our DFT code, with a search for lower electronic states, 13 runs (118 to 121 atoms): 89 to 470 s each on 16 vCPUs (AMD EPYC, AMD EPYC 9755, Intel Xeon).", "search for the step's paths with the learned potential PET-MAD and D3(BJ), 2 runs (121 atoms): 909 to 1,939 s each on 16 vCPUs (AMD EPYC).", "r²SCAN+rVV10 relaxation of a molecule in our DFT code, with the learned potential PET-MAD choosing the steps (3 atoms): 17 s on 8 vCPUs (AMD EPYC).", "r²SCAN+rVV10 single point of a molecule in our DFT code, with a search for lower electronic states (3 atoms): 13 s on 8 vCPUs (AMD EPYC).", "r²SCAN+rVV10 search for saddles and their ends in our DFT code, with the learned potential PET-MAD choosing the steps, 2 runs (121 atoms): 12,903 to 21,646 s each on 16 vCPUs (AMD EPYC, Intel Xeon).", "search for the lowest product with the learned potential PET-MAD and D3(BJ) (121 atoms): 264 s on 16 vCPUs (AMD EPYC).", "rev-vdW-DF2 single point of a molecule in our DFT code, with a search for lower electronic states (3 atoms): 9 s on 8 vCPUs (AMD EPYC).", "RPBE single point of a molecule in our DFT code, with a search for lower electronic states (3 atoms): 5 s on 8 vCPUs (AMD EPYC).", "HSE06-D3(BJ) single point of a molecule in our DFT code, with a search for lower electronic states (3 atoms): 10 s on 8 vCPUs (AMD EPYC).", "ωB97M-V single point of a molecule in our DFT code, with a search for lower electronic states (3 atoms): 30 s on 8 vCPUs (AMD EPYC).", "rev-vdW-DF2 single point in our DFT code, with a search for lower electronic states, 3 runs (118 to 121 atoms): 80 to 208 s each on 16 vCPUs (AMD EPYC, AMD EPYC 9755, Intel Xeon).", "RPBE single point in our DFT code, with a search for lower electronic states, 3 runs (118 to 121 atoms): 121 to 170 s each on 16 vCPUs (AMD EPYC 9755, Intel Xeon).", "HSE06-D3(BJ) single point in our DFT code, with a search for lower electronic states, 2 runs (118 to 121 atoms): 539 to 862 s each on 16 vCPUs (Intel Xeon).", "ωB97M-V single point in our DFT code, with a search for lower electronic states, 2 runs (118 to 121 atoms): 1,114 to 1,608 s each on 16 vCPUs (AMD EPYC, Intel Xeon).", "r²SCAN+rVV10 force constants by finite differences in our DFT code, 6 runs (118 to 121 atoms): 455 to 2,575 s each on 16 vCPUs (AMD EPYC, Intel Xeon).", "r²SCAN+rVV10 force constants by finite differences in our DFT code (3 atoms): 33 s on 8 vCPUs (AMD EPYC).", "HSE06-D3(BJ) single point in our DFT code, with a search for lower electronic states (121 atoms): 20 s on one H100.", "rev-vdW-DF2 single points on 3 structures in our DFT code, with a search for lower electronic states (121 atoms): 884 s on 16 vCPUs (Intel Xeon).", "RPBE single points on 3 structures in our DFT code, with a search for lower electronic states (121 atoms): 945 s on 16 vCPUs (Intel Xeon).", "HSE06-D3(BJ) single points on 3 structures in our DFT code, with a search for lower electronic states (121 atoms): 55 s on one H100."]}